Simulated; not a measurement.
{"formula": "Zn2ScSbO6", "space_group": "R3", "property": "refractive index and optical absorption", "method": {"name": "r²SCAN by independent particles, moved to HSE06's gap, without excitons, local fields, phonons or spin–orbit coupling", "program": "dft", "known_error": "In our tests on 54 crystals with direct gaps over 1.2 eV, it missed the refractive index measured below the gap by 3% on average, while Abbe numbers were about a quarter too high, and absorption near the edge was often only half the measured."}, "notes": ["If p, d or f levels of Sb form a band edge, spin–orbit coupling mixes them, which can brighten a weak or forbidden transition, though not one that parity forbids.", "The remaining notes are on the crystal's structure and ground state.", "The gap in r²SCAN is typically 20 to 30% too narrow, by our tests."], "structure": {"cell": {"a": 5.23, "c": 14.038}, "sites": [["Zn", "3a", 0, 0, 0], ["Zn", "3a", 0, 0, 0.4947], ["Sc", "3a", 0, 0, 0.2173], ["Sb", "3a", 0, 0, 0.7124], ["O", "9b", 0.0327, 0.3396, 0.7845], ["O", "9b", 0.0414, 0.6777, 0.2891]], "relaxed_in": "r²SCAN", "starting_structure": "a calculated one, made by putting other elements into a structure from the Materials Project or the Crystallography Open Database and relaxing it with the learned potential PET-OMat"}, "values": {"refractive_index_at_long_wavelengths": 1.96, "electronic_permittivity": 3.85, "refractive_index_at_589_nm": 2.0, "refractive_index_at_589_nm_by_polarisation": {"across c": 2.01, "along c": 1.98}, "birefringence_at_long_wavelengths": 0.029, "birefringence_at_589_nm": 0.03, "abbe_number": 40, "onset_of_direct_absorption_at_1_per_μm_eV": 5.03, "onset_above_band_gap_eV": 0.51, "onset_of_direct_absorption_at_10_per_μm_eV": 5.6, "direct_absorption_at_589_nm_per_μm": 0, "efficiency_of_an_ideal_solar_cell_0.5_μm_thick_by_direct_absorption_percent": 0.0}, "ground_state": {"method": "r²SCAN", "program": "dft", "energy_above_hull_meV_per_atom": 8, "magnetic_order": "none"}, "notes_on_the_results": {"notes": ["Every transition is moved up by 1.18 eV, which makes the least direct gap 4.53 eV, as in HSE06. That is also its band gap, to within 0.02 eV.", "The transition across r²SCAN's least direct gap, at Γ, is weak: its Kane energy 2|p|²/m is 0.16 eV, as a mean over polarisations (0.25 across c and 0.00 along c). That is summed over the 2 transitions within about 0.03 eV of the lowest. The first transition at that point whose mean Kane energy is 1 eV or more lies 0.50 eV higher.", "Direct absorption that is under 1 per μm, but can still matter in a thick piece, begins at the least direct gap of 4.53 eV.", "The polarisations' onsets lie close together: their spread, from where one reaches 1 per μm to where all do, is 0.04 eV.", "Up to 12 eV, the mean ε₂, smoothed, has peaks of 3.9 at 7.4 eV, 4.9 at 9.6 eV and 4.5 at 11.0 eV.", "The onsets share the error of HSE06's gap. In our tests on crystals other than halides to which it gave 4 to 6 eV, HSE06 missed 14 measured band gaps by 0.4 eV on average, nearly always too narrow, and 28 edges of absorption by as much, either way."]}, "run_times": {"this_property": ["HSE06 single point with band energies (10 atoms, 4×4×4 k-mesh, bands at 1 k-point): 12 s on 16 vCPUs (AMD EPYC).", "r²SCAN single point with independent-particle optics, 2 runs (10 atoms, 162 k-points): 15 s (1 k-point for the optics, 21 empty bands) and 3.9 min (32 empty bands) on 4 vCPUs (AMD EPYC).", "Together these used 20 vCPU-minutes."]}}